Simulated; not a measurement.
{"formula": "BaMo(PO4)2", "space_group": "P-1", "property": "lattice thermal conductivity", "of": {"temperature_K": 600}, "method": {"name": "the phonons' Boltzmann equation by relaxation times, with three-phonon and isotope scattering but none by spins, and wave-like tunnelling between branches, on forces from r²SCAN+U", "program": "The DFT code and phono3py 4.13, with our own scripts for the force constants", "known_error": "In our tests near 300 K, some in PBEsol, crystals that were too anharmonic for this method or had imaginary modes came out at 0.3 to 4 times the measured value."}, "notes": ["The forces are those of the antiferromagnetic state that was calculated, at 0 K. Heat that the spins carry is left out, and so is their scattering of phonons. That scattering would lower the lattice's part, above all where the spins are disordered. In our test at 300 K, MnF₂, MnO and MnTe, and NiO and Fe₂O₃ with a U, came out at 0.7 to 1.4 times their measured conductivities, but Cr₂O₃ at 3.4 times.", "An element's sites are numbered in the order in which the structure lists them.", "Wavevectors q are in the reciprocal axes of the conventional cell.", "The remaining notes are on the crystal's structure and ground state.", "The gap in r²SCAN+U may be too narrow, but a U on Mo or W can also open a gap in a crystal that is really a metal.", "r²SCAN+U can choose the wrong magnetic order, or give one to a crystal that really has none.", "With a U, an order of the d orbitals can distort a crystal far more than it really does."], "caution": "Some of these results are doubtful; see the notes after them.", "values": {"conductivity_W_per_m_K": null}, "structure": {"cell": {"a": 4.881, "b": 4.901, "c": 7.862, "alpha": 85.58, "beta": 86.2, "gamma": 65.49}, "sites": [["Ba", "1a", 0, 0, 0], ["Mo", "1b", 0, 0, 0.5], ["P", "2i", 0.3691, 0.3729, 0.2896], ["O", "2i", 0.2295, 0.2437, 0.4383], ["O", "2i", 0.2504, 0.714, 0.3097], ["O", "2i", 0.2833, 0.7744, 0.6886], ["O", "2i", 0.3079, 0.3168, 0.1127]], "relaxed_in": "r²SCAN+U (U = 2.7 eV on Mo)", "starting_structure": "a measured one from the Crystallography Open Database"}, "ground_state": {"method": "r²SCAN+U", "program": "dft", "energy_above_hull_meV_per_atom": 0, "magnetic_order": "antiferromagnetic"}, "notes_on_the_results": {"notes": ["The conductivity isn't settled, since the fitted force constants give imaginary phonons, among them one of 26i cm⁻¹ at q = (1/2, 1/2, 1/2) (in the Brillouin zone of P-1), with 67% of its kinetic energy on Ba and 32% on O (13% on O2 and 12% on O3), so the crystal may be unstable at 0 K in this method, though the error from the fit or the k-points can be as large in a soft mode.", "With the imaginary modes simply left out, phono3py gives 1.4 W/(m K) at 600 K, as a mean over directions, with principal values from 1.0 to 2.0. That is by relaxation times and tunnelling, and without four-phonon scattering. It may be far off, and counts as no value. In our test in DFT, five real crystals with modes of up to 110i cm⁻¹ came out at 0.3 to 1.9 times their measured conductivities.", "Its harmonic spectrum, by frozen waves, leaves it unsettled whether any mode is imaginary. The lowest came out at 11i cm⁻¹ at q = (1/2, 1/2, 1/2).", "The remaining notes are on the crystal's structure and ground state.", "The crystal's relaxation began in space group C2/m with 12 atoms in the primitive cell, and didn't keep that symmetry."]}, "run_times": {"this_property": ["Drawing of randomly displaced supercells: 2 s on 4 vCPUs (AMD EPYC).", "r²SCAN+U single point, 74 runs (spin-polarised): from 31 s (96 atoms, 4 k-points) to 19 min (120 atoms, 2×2×2 k-mesh) on 16 vCPUs, summing to 2.4 h.", "PBEsol+U single point, 3 runs (24 atoms, spin-polarised): from 7 s (36 k-points) to 27 s (128 k-points) on 16 vCPUs (AMD EPYC), summing to 43 s.", "PBEsol+U single point, 2 runs (24 atoms, 16 k-points, spin-polarised, light settings): 10 s each on 4 vCPUs (AMD EPYC).", "PBEsol+U search for the lowest filling of the orbitals, 2 runs (24 atoms, 12 k-points, spin-polarised, light settings): 10 to 37 s each on 4 vCPUs (AMD EPYC).", "PBEsol+U relaxation (24 atoms, 36 k-points, spin-polarised, 7 steps): 16 s on 16 vCPUs (AMD EPYC).", "PBEsol+U single point with band energies, 2 runs (24 atoms, 128 k-points, spin-polarised): 28 s (bands at 52 k-points) and 34 s (bands at 147 k-points) on 16 vCPUs (AMD EPYC).", "PBEsol+U DFPT permittivity and Born charges with their ground state (24 atoms, 54 k-points, 96-point k-mesh for the field's response in a reduced basis, spin-polarised): 4.3 min on 16 vCPUs (AMD EPYC).", "phono3py, harmonic phonons, after a fit of force constants to given forces (12 atoms, 693 q-points): 2.8 min on 16 vCPUs (Intel Xeon).", "phono3py, phonon Boltzmann transport by relaxation times with three-phonon scattering, after a fit of force constants to given forces (12 atoms, 693 q-points): 6.2 min on 16 vCPUs (Intel Xeon).", "Together these used 42 vCPU-hours."]}}